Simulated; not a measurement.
{"formula": "CuAl", "space_group": "Pmma", "property": "surface energy and work function", "of": {"face": "(1 0 1)", "termination": "Al, with Cu at 1.17 Å beneath it as cut"}, "method": {"name": "r²SCAN on a slab", "program": "dft", "known_error": "In our r²SCAN tests, work functions were 0.2 eV too low on average and up to 0.7 (37 faces of 16 crystals), and five elements' mean surface energies within 21% of measurement; compounds' are untested."}, "notes": ["The surface stress is rough: in our test on one face of a metal, it went from 0.8 to 1.9 N/m with the mesh and the thickness.", "The cut breaks 47.6 Cu–Al (2.56 to 2.60 Å), 5.9 Al–Al (2.77 Å) and 5.9 Cu–Cu (2.70 Å) bonds per nm², for the two new faces together.", "The slab is bare and stoichiometric. A learned potential (PET-OMat) chose its cut and starting positions, from which r²SCAN relaxed it. A reconstruction may have been missed, and no other thickness was tried."], "caution": "The crystal's structure or ground state is in some doubt; see the notes after the results.", "values": {"surface_energy_J_per_m2": 1.3, "work_function_eV": 4.36, "tensile_surface_stress_averaged_over_directions_N_per_m": 2.3, "outer_atoms_move_out_from_slab_middle_A": {"Al": -0.09}}, "structure": {"cell": {"a": 4.291, "b": 2.718, "c": 4.456}, "sites": [["Cu", "2e", 0.25, 0, 0.1839], ["Al", "2f", 0.25, 0.5, 0.6958]], "relaxed_in": "r²SCAN", "starting_structure": "a calculated one from the Alexandria database", "slab": {"atoms": 20, "thickness_A": 15.5, "surface_cell": {"a": 2.72, "b": 6.19, "gamma": 90.0}}}, "ground_state": {"method": "r²SCAN", "program": "dft", "energy_above_hull_meV_per_atom": 36, "magnetic_order": "none"}, "notes_on_the_results": {"notes": ["The remaining notes are on the crystal's structure and ground state.", "The crystal lies 36 meV per atom above another structure of this formula, a measured one (COD 9017528) in space group C2/m."]}, "run_times": {"this_property": ["The learned potential PET-OMat, first guess at the structure, which DFT may not use (4 atoms): 12 s on 4 vCPUs (AMD EPYC).", "The learned potential PET-OMat, screening and relaxations of candidate slabs, 3 runs (at most 112 atoms): from 18 s (1 face) to 1.9 min (12 faces) on 16 vCPUs, summing to 2.7 min.", "r²SCAN relaxation in a fixed cell, 4 runs (cell with vacuum): from 12 s (16 atoms, 126 k-points, 4 steps) to 22 s (20 atoms, 84 k-points, 4 steps) on 16 vCPUs (AMD EPYC), summing to 65 s.", "r²SCAN single point, 4 runs (cell with vacuum): from 16 s (16 atoms, 260 k-points) to 23 s (20 atoms, 180 k-points) on 16 vCPUs (AMD EPYC), summing to 78 s.", "r²SCAN single point, 3 runs (4 atoms): from 18 s (3,900 k-points) to 31 s (3,780 k-points) on 4 vCPUs (AMD EPYC), summing to 69 s.", "Together these used 86 vCPU-minutes.", "These runs were for 4 cuts of its faces together."]}}